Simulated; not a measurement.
{"material": "amorphous SiO₂/largely crystalline HfO₂ with an oxide layer of 75% Cs and 25% Pb", "family": "dipole layers between amorphous silica and largely crystalline hafnia", "design": {"dopant": "Cs", "codopant": "Pb", "share": 25}, "added_cations_1e14_per_cm2": {"Cs": 5.44, "Pb": 1.81}, "method": "Learned potentials made this structure. NEP89 quenched the two films, and PET-MAD relaxed them, and then, with every mass set to 25 u, melted the middle of the stack at 5000 K, held it at 3200 K for 4.5 ps, cooled it to 1400 K in 9 ps and then to 100 K, and relaxed it. r²SCAN at 500 eV (PAW, Γ point, dipole correction) then relaxed it for up to 12 steps, towards 0.12 eV/Å. Atoms tagged 0 stayed where the potentials put them, and those tagged 2 moved as one body. The undoped stacks' and crystalline oxides' values were calculated beforehand in the DFT code, with the same PAW files. A threshold shift is the vacuum step of a blank, which is the same stack with a layer of HfO₂, less this stack's.", "check_against_measurements": "This method missed its check: for six elements, differences between mean shifts were 0.32 V off, where 0.25 was allowed and predicting no change gives 0.44. That supports a large change's direction, and not its size. The other quantities are unchecked. No measured shift was compared for Cs. No measured shift was compared for Pb.", "limits": "There is no silicon channel, gate metal or fixed charge, and the layer was put at the interface by hand. The potentials have no explicit long-range electrostatics. PET-MAD's energies favour large dipoles more than r²SCAN's do, so it probably exaggerates differences between layers. The slab's free faces can set its gap. The melt's height is fixed by an assumed volume for each oxide, which the added thickness mostly repeats.", "note": "This is one small glass. Its step scatters from glass to glass by 0.6 to 1.2 V, depending on the layer, so only the mean of many is a prediction. A state's shares are as the DFT code divides it among the atoms, and another division would give other shares.", "zero_of_the_shifts": "The blank only adds HfO₂ to HfO₂, which should shift nothing, yet its vacuum step lies 0.26 ± 0.05 V from that of the stack with no layer, for an unknown cause. So the zero of these shifts is unsure by about that much, and those from the blank were mostly more negative than the measured ones.", "threshold_shift_of_all_cells_V": {"mean": -2.036, "standard_error": 0.105, "cells": 127, "mean_from_the_stack_with_no_layer": -1.767}, "r2SCAN": {"vacuum_step_hafnia_less_silica_eV": -0.883, "slab_gap_eV": 2.963, "highest_filled_state_shares": {"O": 0.85, "Si": 0.0, "Hf": 0.04, "Cs": 0.01, "Pb": 0.1}, "lowest_empty_state_shares": {"O": 0.37, "Si": 0.0, "Hf": 0.08, "Cs": 0.03, "Pb": 0.53}, "threshold_shift_V": -1.116, "largest_force_left_eV_per_angstrom": 0.673, "dopants": {"Cs": {"effective_coordination_number": 7.1, "oxygen_bond_angstrom": 3.197, "share_of_its_oxygens_on_Si": 0.61, "share_of_its_oxygens_on_Hf": 0.42}, "Pb": {"effective_coordination_number": 4.44, "oxygen_bond_angstrom": 2.438, "share_of_its_oxygens_on_Si": 0.0, "share_of_its_oxygens_on_Hf": 1.0}}, "Si_O_Si_bridges": 46, "oxygens_on_one_Si": 4, "O_O_bonds": 0}, "HSE06_on_that_structure": {"vacuum_step_hafnia_less_silica_eV": -1.02, "slab_gap_eV": 3.718}, "structure_from_the_learned_potentials": {"cell_angstrom": [10.5, 10.5, 30.0], "elements": "O O O O Si O O Si O O O Si O O Si O O Si O O O O O O O O O O Si O Si O Si O O Si O Si O O O O Si O Si O O Si O O Si Si Si O O Si O O O O O Si Si O Si Si O Si Si Si O O O O O O O O O O O Hf Hf O Hf Hf O O O O O O O O O O O O O Hf O Hf O Hf O O O Hf O O O O Hf O O O O O Hf O Hf O Hf Hf Hf Hf Hf Hf Hf Hf O O O Hf Hf O O Hf O O O Hf O Hf O O Cs Pb O Cs O O Cs Cs Cs Cs Pb", "tags": "1011110101001111001100110100100110001000100101010101011100000001010010011121111122212121112221212222221212111222111122121121111121221222222211121111111111111", "positions_angstrom": [[1.475, 1.965, 9.757], [8.316, 8.392, 5.305], [5.582, 4.555, 11.848], [2.209, 0.392, 11.74], [2.669, 1.76, 10.906], [8.079, 5.21, 12.276], [6.318, 6.711, 5.126], [6.992, 3.968, 12.515], [1.421, 1.264, 5.38], [6.418, 0.505, 10.154], [6.534, 1.057, 5.805], [5.37, 5.598, 5.818], [4.5, 9.274, 10.175], [4.482, 5.184, 9.455], [9.069, 9.082, 12.742], [10.157, 2.824, 12.173], [9.181, 1.003, 5.446], [1.27, 0.757, 8.677], [7.914, 10.133, 12.155], [9.032, 1.128, 10.286], [0.269, 9.429, 5.581], [5.67, 9.144, 5.613], [8.65, 7.624, 12.117], [3.185, 7.385, 8.985], [2.613, 5.385, 7.421], [6.676, 6.51, 10.485], [7.86, 4.992, 7.982], [8.038, 2.604, 7.163], [5.283, 5.715, 10.787], [3.978, 0.631, 5.581], [2.709, 4.539, 6.037], [9.195, 6.177, 9.955], [3.556, 8.007, 10.451], [3.137, 3.019, 6.334], [5.168, 0.045, 7.878], [8.206, 8.943, 8.205], [1.126, 9.898, 9.542], [0.126, 0.5, 5.964], [1.202, 4.577, 5.444], [2.591, 0.856, 7.75], [2.994, 2.917, 11.886], [9.595, 8.329, 7.626], [6.825, 8.054, 5.887], [4.264, 6.864, 11.36], [2.78, 1.459, 6.249], [3.993, 1.31, 10.016], [8.992, 4.563, 5.643], [8.142, 6.422, 11.193], [10.44, 6.802, 5.652], [7.557, 2.819, 11.492], [10.389, 5.257, 6.125], [1.305, 9.683, 11.153], [3.793, 6.082, 8.262], [10.452, 9.484, 11.953], [9.427, 3.628, 9.708], [7.897, 0.027, 10.575], [3.939, 5.173, 5.149], [8.042, 10.459, 7.64], [7.034, 8.044, 7.516], [0.086, 0.824, 7.576], [4.993, 6.322, 7.218], [9.786, 8.22, 6.011], [7.77, 4.099, 6.633], [8.188, 9.106, 9.791], [9.235, 4.966, 8.852], [4.986, 0.173, 9.486], [6.305, 4.276, 5.974], [5.329, 0.082, 6.255], [9.136, 2.627, 11.001], [7.97, 1.132, 6.528], [10.423, 5.112, 7.76], [2.197, 8.321, 11.264], [3.476, 6.867, 17.232], [7.251, 4.49, 20.064], [5.835, 7.039, 24.82], [2.1, 5.491, 19.443], [4.587, 3.468, 21.222], [6.906, 7.014, 20.54], [9.774, 5.48, 19.026], [4.005, 2.043, 18.779], [8.597, 1.788, 23.057], [1.877, 8.784, 24.446], [4.464, 0.036, 23.347], [10.302, 7.071, 21.172], [9.711, 3.538, 23.347], [7.971, 6.23, 18.95], [5.876, 5.282, 22.864], [4.772, 5.411, 18.95], [1.545, 3.022, 17.222], [7.227, 10.09, 20.26], [8.277, 7.034, 24.872], [3.025, 0.035, 24.87], [3.348, 5.286, 23.058], [5.028, 8.551, 18.842], [0.584, 7.037, 24.818], [4.17, 4.041, 16.657], [5.835, 3.535, 24.822], [0.627, 8.784, 22.861], [3.025, 3.535, 24.874], [1.877, 5.285, 24.446], [8.276, 0.035, 24.87], [7.129, 8.784, 24.447], [4.911, 10.495, 16.403], [1.878, 1.783, 24.446], [7.465, 0.066, 17.235], [0.626, 5.286, 22.86], [10.29, 9.138, 18.942], [0.646, 8.95, 20.702], [4.452, 7.037, 21.158], [3.348, 1.787, 23.058], [8.599, 8.785, 23.057], [8.597, 5.286, 23.056], [6.061, 9.006, 17.117], [9.858, 0.019, 21.288], [9.868, 3.527, 21.222], [9.344, 1.478, 19.171], [8.276, 3.537, 24.874], [5.875, 1.777, 22.864], [3.421, 7.061, 19.177], [0.625, 1.776, 22.862], [5.145, 5.76, 16.905], [4.57, 0.017, 21.205], [7.128, 1.784, 24.448], [5.83, 8.789, 20.711], [2.841, 3.739, 18.289], [0.432, 5.233, 20.55], [0.251, 1.757, 20.581], [5.615, 5.252, 20.78], [4.462, 3.537, 23.35], [3.474, 1.658, 20.642], [3.025, 7.035, 24.872], [5.876, 8.783, 22.864], [2.282, 8.446, 19.835], [9.714, 0.036, 23.345], [7.128, 5.285, 24.448], [3.348, 8.785, 23.057], [0.585, 3.537, 24.816], [4.463, 7.037, 23.347], [5.835, 0.036, 24.82], [0.584, 0.036, 24.818], [1.827, 0.455, 20.515], [8.576, 10.072, 18.816], [7.774, 8.147, 18.176], [9.714, 7.036, 23.345], [6.811, 3.492, 14.004], [1.87, 3.025, 20.203], [5.225, 0.89, 13.19], [5.753, 1.898, 17.05], [7.05, 5.435, 17.427], [2.05, 10.3, 17.231], [5.857, 7.45, 15.959], [9.168, 9.137, 14.294], [9.175, 1.6, 14.667], [1.387, 5.073, 11.051], [8.653, 6.392, 15.077], [2.227, 3.687, 14.445], [7.411, 2.249, 20.702]]}, "structure_after_r2SCAN": {"cell_angstrom": [10.5, 10.5, 30.0], "elements": "O O O O Si O O Si O O O Si O O Si O O Si O O O O O O O O O O Si O Si O Si O O Si O Si O O O O Si O Si O O Si O O Si Si Si O O Si O O O O O Si Si O Si Si O Si Si Si O O O O O O O O O O O Hf Hf O Hf Hf O O O O O O O O O O O O O Hf O Hf O Hf O O O Hf O O O O Hf O O O O O Hf O Hf O Hf Hf Hf Hf Hf Hf Hf Hf O O O Hf Hf O O Hf O O O Hf O Hf O O Cs Pb O Cs O O Cs Cs Cs Cs Pb", "tags": "1011110101001111001100110100100110001000100101010101011100000001010010011121111122212121112221212222221212111222111122121121111121221222222211121111111111111", "positions_angstrom": [[1.465, 1.984, 9.73], [8.316, 8.392, 5.305], [5.517, 4.549, 11.825], [2.215, 0.439, 11.698], [2.684, 1.798, 10.856], [7.977, 5.203, 12.33], [6.318, 6.711, 5.126], [6.865, 3.99, 12.582], [1.421, 1.264, 5.38], [6.435, 0.463, 10.204], [6.534, 1.057, 5.805], [5.37, 5.598, 5.818], [4.497, 9.291, 10.158], [4.486, 5.192, 9.45], [9.181, 9.023, 12.766], [10.143, 2.946, 12.226], [9.181, 1.003, 5.446], [1.27, 0.757, 8.677], [7.962, 10.042, 12.228], [9.002, 1.154, 10.404], [0.269, 9.429, 5.581], [5.67, 9.144, 5.613], [8.719, 7.568, 12.143], [3.181, 7.386, 8.98], [2.613, 5.385, 7.421], [6.679, 6.513, 10.504], [7.86, 4.992, 7.982], [8.038, 2.604, 7.163], [5.275, 5.729, 10.783], [3.978, 0.631, 5.581], [2.709, 4.539, 6.037], [9.183, 6.162, 9.972], [3.568, 8.02, 10.436], [3.137, 3.019, 6.334], [5.168, 0.045, 7.878], [8.206, 8.943, 8.205], [1.154, 9.891, 9.522], [0.126, 0.5, 5.964], [1.202, 4.577, 5.444], [2.591, 0.856, 7.75], [2.982, 2.993, 11.795], [9.595, 8.329, 7.626], [6.825, 8.054, 5.887], [4.272, 6.885, 11.35], [2.78, 1.459, 6.249], [4.02, 1.34, 9.986], [8.992, 4.563, 5.643], [8.138, 6.4, 11.223], [10.44, 6.802, 5.652], [7.512, 2.776, 11.698], [10.389, 5.257, 6.125], [1.336, 9.702, 11.131], [3.793, 6.082, 8.262], [10.466, 9.496, 11.875], [9.319, 3.634, 9.758], [7.917, -0.009, 10.655], [3.939, 5.173, 5.149], [8.042, 10.459, 7.64], [7.034, 8.044, 7.516], [0.086, 0.824, 7.576], [4.993, 6.322, 7.218], [9.786, 8.22, 6.011], [7.77, 4.099, 6.633], [8.217, 9.114, 9.796], [9.235, 4.966, 8.852], [5.01, 0.184, 9.489], [6.305, 4.276, 5.974], [5.329, 0.082, 6.255], [9.088, 2.662, 11.106], [7.97, 1.132, 6.528], [10.423, 5.112, 7.76], [2.234, 8.352, 11.279], [3.501, 5.155, 16.226], [7.179, 3.001, 19.25], [5.722, 5.494, 23.94], [2.121, 3.943, 18.61], [4.47, 1.94, 20.339], [6.809, 5.484, 19.806], [9.759, 3.897, 18.156], [3.881, 0.517, 17.984], [8.484, 0.242, 22.177], [1.764, 7.239, 23.566], [4.351, -1.51, 22.467], [10.209, 5.516, 20.263], [9.598, 1.992, 22.467], [7.971, 4.727, 18.261], [5.763, 3.737, 21.984], [4.788, 3.885, 18.01], [1.523, 1.791, 16.368], [7.065, 8.649, 19.438], [8.164, 5.488, 23.992], [2.912, -1.51, 23.99], [3.236, 3.74, 22.178], [4.912, 7.014, 18.039], [0.471, 5.492, 23.938], [4.33, 2.401, 15.836], [5.722, 1.99, 23.942], [0.514, 7.238, 21.981], [2.912, 1.99, 23.994], [1.764, 3.74, 23.566], [8.163, -1.511, 23.99], [7.016, 7.239, 23.567], [4.78, 9.116, 15.808], [1.765, 0.238, 23.566], [7.44, -1.503, 16.466], [0.513, 3.74, 21.98], [10.229, 7.616, 18.033], [0.608, 7.395, 19.777], [4.33, 5.488, 20.268], [3.235, 0.241, 22.178], [8.486, 7.239, 22.177], [8.484, 3.741, 22.176], [5.955, 7.615, 16.395], [9.721, -1.545, 20.364], [9.754, 1.987, 20.362], [9.282, 0.014, 18.273], [8.163, 1.991, 23.994], [5.762, 0.232, 21.984], [3.405, 5.519, 18.171], [0.512, 0.231, 21.982], [5.366, 4.217, 15.817], [4.43, -1.533, 20.351], [7.015, 0.238, 23.568], [5.756, 7.251, 19.863], [2.913, 2.298, 17.457], [0.424, 3.661, 19.682], [0.143, 0.227, 19.726], [5.474, 3.738, 19.887], [4.35, 1.991, 22.47], [3.333, 0.102, 19.825], [2.912, 5.489, 23.992], [5.763, 7.238, 21.984], [2.179, 6.855, 18.815], [9.601, -1.509, 22.465], [7.015, 3.74, 23.568], [3.235, 7.24, 22.177], [0.472, 1.992, 23.936], [4.35, 5.492, 22.467], [5.722, -1.509, 23.94], [0.471, -1.51, 23.938], [1.705, -1.108, 19.683], [8.514, 8.574, 18.063], [7.685, 6.655, 17.546], [9.601, 5.49, 22.465], [6.49, 3.568, 14.077], [1.745, 1.507, 19.369], [5.119, 0.916, 13.083], [5.647, 0.447, 16.556], [7.16, 4.014, 16.651], [1.714, 8.798, 15.844], [5.894, 6.111, 15.191], [9.514, 8.985, 14.286], [9.274, 1.512, 15.467], [1.414, 5.11, 10.861], [9.097, 6.062, 14.947], [1.705, 3.781, 14.147], [7.304, 0.766, 19.849]]}, "run_times": ["melt and quench of 2 cells with the learned potential PET-MAD, 64 runs (157 atoms): 2,016 to 4,639 s each on 4 vCPUs (AMD EPYC, Intel Xeon).", "r²SCAN relaxation, 127 runs (157 atoms): 111 to 1,214 s each on 16 vCPUs (AMD EPYC, Intel Xeon).", "HSE06 single point, 4 runs (157 atoms): 427 to 659 s each on 16 vCPUs (AMD EPYC)."]}